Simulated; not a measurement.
{"formula": "Fr6NiSi2O8", "space_group": "P-1", "property": "relaxed structure and formation energy", "method": {"name": "r²SCAN+U (U = 2.4 eV on Ni)", "program": "dft", "known_error": "On oxides and halides with a U in our tests, it missed measured formation enthalpies by 0.03 eV per atom and volumes by 1% on average."}, "notes": ["DFT took every step of the relaxation. No distortion of lower symmetry was looked for, except any that an order of spins or orbitals brings, so the crystal may be unstable against one.", "The values with spin–orbit coupling rest on a further run, with no atom moved. All the others leave it out.", "The hull is built from a list of measured and predicted phases of these elements, in the same method. Most of those were relaxed by a learned potential and then loosely by DFT, which in a few left the potential's cell as it was.", "The energies of the metals with a U, and of O₂, F₂ and Cl₂, each have a shift that is fitted to measured formation enthalpies.", "A label such as Fr1 counts that element's sites, in the structure's order.", "Our list of phases has no other structure of this formula, so none was compared.", "Nearly all the compounds of Fr from which the hull is built are copies of like elements' compounds, so a missing competing phase is likelier than usual.", "Francium has no stable isotope, so this crystal is radioactive.", "In a compound of low-spin Fe, Co or Ni without moments, the gap in r²SCAN+U can be too wide as well as too narrow."], "values": {"formation_energy_eV_per_atom": -2.144, "energy_above_hull_meV_per_atom": 12, "band_gap_eV": 2.67, "gap_is_direct": false, "least_direct_gap_eV": 2.71, "density_g_per_cm3": 6.77, "volume_Å3_per_atom": 22.8, "magnetic_order": "none", "formation_energy_with_spin_orbit_eV_per_atom": -2.149, "band_gap_with_spin_orbit_eV": 2.67, "least_direct_gap_with_spin_orbit_eV": 2.72, "dimensions_of_bonding": 3, "is_polar": false, "nearest_neighbours_Å": {"Si–O": 1.63, "Ni–O": 1.91, "Fr–O": 2.93}, "neighbours": {"Fr1 and Fr3": "6 O at 2.93 to 3.40 Å", "Fr2": "7 O at 3.14 to 3.73 Å and 1 Ni at 3.29 Å [1 more O at 3.90 Å]", "Ni": "4 O at 1.91 Å [NiO₄ square, angles 81 to 99°]", "Si": "4 O (2 at 1.63 and 2 at 1.67 Å) [SiO₄ tetrahedron, angles 95 to 112°]", "O1": "1 Si at 1.67 Å, 1 Ni at 1.91 Å (Si–O–Ni 92°) and 4 Fr at 3.00 to 3.57 Å", "O2": "1 Si at 1.63 Å and 6 Fr at 3.13 to 3.73 Å", "O3": "1 Si at 1.67 Å, 1 Ni at 1.91 Å (Si–O–Ni 92°) and 4 Fr (1 at 2.93 and 3 at 3.32 to 3.70 Å)", "O4": "1 Si at 1.63 Å and 5 Fr at 3.10 to 3.26 Å"}, "shortest_distances_of_other_pairs_Å": {"Ni–Si": 2.58, "Fr–Si": 3.67, "Fr–Fr": 3.82}, "lowest_mixture_of_other_formulas": [{"formula": "Fr6Si2O7", "space_group": "P2_1/c", "share_of_atoms": 0.882, "formation_energy_eV_per_atom": -2.279, "structure_is_by_analogy": true}, {"formula": "NiO", "space_group": "Fm-3m", "share_of_atoms": 0.118, "formation_energy_eV_per_atom": -1.234, "structure_is_from": "the Materials Project"}], "energy_above_that_mixture_meV_per_atom": 12}, "structure": {"cell": {"a": 7.077, "b": 7.177, "c": 8.153, "alpha": 88.02, "beta": 88.52, "gamma": 69.51}, "sites": [["Fr", "2i", 0.2021, 0.203, 0.5098], ["Fr", "2i", 0.2765, 0.2837, 0.0187], ["Fr", "2i", 0.3418, 0.6675, 0.3297], ["Ni", "1a", 0, 0, 0], ["Si", "2i", 0.2187, 0.7675, 0.7803], ["O", "2i", 0.011, 0.9714, 0.7679], ["O", "2i", 0.1818, 0.574, 0.7096], ["O", "2i", 0.2286, 0.7609, 0.9851], ["O", "2i", 0.4147, 0.8012, 0.6943]], "relaxed_in": "r²SCAN+U (U = 2.4 eV on Ni)", "before_relaxation": {"source": "a guess, made by putting other elements into another crystal's structure, with its cell estimated from like compounds, by learned potentials and a fit to DFT's volumes", "space_group": "P-1", "cell": {"a": 7.116, "b": 7.288, "c": 8.228, "alpha": 87.42, "beta": 88.44, "gamma": 69.31}, "sites": [["Fr", "2i", 0.1994, 0.2024, 0.5125], ["Fr", "2i", 0.2751, 0.2917, 0.0273], ["Fr", "2i", 0.3467, 0.6694, 0.3314], ["Ni", "1a", 0, 0, 0], ["Si", "2i", 0.2177, 0.7626, 0.7762], ["O", "2i", 0.004, 0.9686, 0.7643], ["O", "2i", 0.1807, 0.5676, 0.7039], ["O", "2i", 0.2288, 0.7523, 0.9847], ["O", "2i", 0.4172, 0.7973, 0.6882]]}}, "notes_on_the_results": {"notes": ["Through its 4 O, Ni shares edges with 2 Si. Through its 4 O, Si shares an edge with 1 Ni. That count leaves out Fr.", "The formation energy is relative to bcc Fr (a calculated form, as the solid has never been made), Ni's fitted energy, diamond Si and O₂'s fitted energy.", "The relaxed crystal is itself among the listed phases, one built by analogy with a form of Cs₆NiSi₂O₈.", "No lower state came from starting with parallel or opposed spins.", "Occupations of the d shells' natural orbitals, out of 1 for each spin, with U = 2.4 eV on Ni: Ni, 1.00 × 3, 0.93, 0.36 in both spins.", "The band gap is indirect, from the zone-boundary point k = (0, 0, 0.5) to Γ. The least direct gap lies at Γ. Here k is in the reciprocal axes of the conventional cell."]}, "run_times": {"relaxation_and_ground_state": ["r²SCAN+U single point, 8 runs: from 40 s (17 atoms, 3×3×3 k-mesh, spin-polarised) to 2.5 min (34 atoms, 32 k-points, spin-polarised, light settings) on 16 vCPUs (Intel Xeon), summing to 12 min.", "r²SCAN+U single point, 2 runs (17 atoms): 37 s (3×3×3 k-mesh) and 48 s (36 k-points, light settings) on 4 vCPUs (Intel Xeon).", "r²SCAN+U relaxation, 3 runs (17 atoms): from 1.9 min (36 k-points, 7 steps) to 6.5 min (3×3×3 k-mesh, spin-polarised, 12 steps) on 16 vCPUs (Intel Xeon), summing to 14 min.", "r²SCAN+U single point with band energies, 2 runs (17 atoms, 120 k-points): 58 s (bands at 30 k-points) and 70 s (bands at 105 k-points) on 16 vCPUs (Intel Xeon).", "r²SCAN+U+SOC single point with band energies (17 atoms, 3×3×3 k-mesh, bands at 13 k-points): 3.6 min on 16 vCPUs (Intel Xeon).", "Together these used 8.4 vCPU-hours."]}}